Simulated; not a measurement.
{"formula": "CuCd2GaS4", "space_group": "Cm", "property": "orbital make-up of the electronic states", "method": {"name": "r²SCAN, with Löwdin's projections of the states", "program": "our DFT code", "known_error": "In our tests on 61 crystals, our DFT code and VASP agreed within 0.05 eV on a centre and 1 point on a share nine times in ten, but another choice of orbitals often changes a share by 10 to 60% of itself, and typically moves a centre by 0.1 eV, or by 0.3 for an early metal's d and 0.7 for a metal's p."}, "notes": ["Our DFT code projects the states on free atoms' orbitals, made orthogonal by Löwdin's method, and our own script averages over energy, so counts and shares are approximate.", "A shell's centre is the mean energy of the middle 80% of its filled states, over all its element's atoms, and its marks are the means around their 10% and 90% points. Its count includes its share of the bonds, so a formally empty shell has one too.", "In our tests against measurement (in arXiv:1505.05245 and arXiv:2007.11150), r²SCAN put the d states of Zn and Cd 1.6 to 3.2 eV too high.", "Energies are from the valence-band top, and states are counted down to −12 eV, or −17 for Cd 4d, Ga 4s, Ga 4p and S 3p. A shell may have gaps between its marks, so its centre is a mean and needn't be a level. Weight in a distant band can pull a mark far out, and the centre too.", "The shares of the highest filled and the lowest empty state are means over any states that are degenerate with them. Those within 0.3 eV can differ, since a flatter band nearby can outweigh that state.", "The rest of the states lies in shells that aren't named, such as most elements' outer s, or in no orbital, as between the atoms. At the lowest empty state it is so large that the named shells are a poor description. Most metals' empty p shells aren't projected on, so their neighbours' counts and shares take in part of that weight.", "The remaining notes are on the crystal's structure and ground state.", "r²SCAN puts Cu's and Ag's filled d levels too high, so such a compound's gap is typically 0.6 to 1.1 eV too narrow, and can close."], "values": {"filled_shells": {"Cu 3d": {"electrons_per_atom": 9.8, "centre_eV": -1.48, "lower_mark_eV": -3.5, "upper_mark_eV": -0.6}, "Cd 4d": {"electrons_per_atom": 10.0, "centre_eV": -8.82, "lower_mark_eV": -9.1, "upper_mark_eV": -8.1}, "Ga 4s": {"electrons_per_atom": 1.0, "centre_eV": -8.55, "lower_mark_eV": -14.5, "upper_mark_eV": -5.2}, "Ga 4p": {"electrons_per_atom": 1.6, "centre_eV": null, "lower_mark_eV": null, "upper_mark_eV": -3.1}, "S 3p": {"electrons_per_atom": 5.0, "centre_eV": -3.69, "lower_mark_eV": -6.4, "upper_mark_eV": -1.5}}, "shares_within_0.3_eV_of_the_valence_band_top_percent": {"Cu 3d": 55, "S 3p": 39, "Ga 4p": 1, "Cd 4d": 1, "the rest": 3}, "shares_within_0.3_eV_of_the_conduction_band_bottom_percent": {"Ga 4s": 27, "S 3p": 20, "Ga 4p": 6, "Cu 3d": 6, "the rest": 39}, "shares_of_the_highest_filled_state_percent": {"Cu 3d": 52, "S 3p": 45, "Cd 4d": 1, "the rest": 2}, "shares_of_the_lowest_empty_state_percent": {"Ga 4s": 29, "S 3p": 12, "Ga 4p": 6, "Cu 3d": 4, "the rest": 50}}, "structure": {"cell": {"a": 14.671, "b": 3.923, "c": 6.804, "beta": 116.66}, "sites": [["Cu", "2a", 0, 0, 0], ["Cd", "2a", 0.2404, 0, 0.8885], ["Cd", "2a", 0.744, 0, 0.4193], ["Ga", "2a", 0.4957, 0, 0.4688], ["S", "2a", 0.045, 0, 0.6993], ["S", "2a", 0.3212, 0, 0.3088], ["S", "2a", 0.5526, 0, 0.2066], ["S", "2a", 0.8247, 0, 0.8229]], "relaxed_in": "r²SCAN", "starting_structure": "a calculated one from the Alexandria database"}, "ground_state": {"method": "r²SCAN", "program": "our DFT code", "energy_above_hull_meV_per_atom": 74, "magnetic_order": "none"}, "notes_on_the_results": {"notes": ["Part of Ga 4p lies far down, among the s bands, which pull its lower mark down to −13.9 eV, and can pull its centre too, which comes out at −7.38 eV, so neither is given as a value."]}, "run_times": {"this_property": ["Our DFT code, r²SCAN single point with density of states (8 atoms, 320 k-points, 2,025-point k-mesh for the density of states): 43 s on 16 vCPUs (AMD EPYC)."]}}